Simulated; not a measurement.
{"formula": "Ba5NiAg", "space_group": "C2/c", "property": "a calculation that gave no result", "of": {"calculation": "the spins' linear response", "settings": {"transition": "Curie", "functional": "r2SCAN"}}, "method": {"name": "the spins' linear response, for the crystal as relaxed in r²SCAN", "program": "dft"}, "caution": "The crystal's structure or ground state is in some doubt; see the notes after the results.", "structure": {"cell": {"a": 13.81, "b": 9.741, "c": 11.401, "beta": 113.06}, "sites": [["Ba", "4e", 0, 0.0861, 0.25], ["Ba", "8f", 0.0517, 0.3025, 0.9672], ["Ba", "8f", 0.2386, 0.0723, 0.6399], ["Ni", "4a", 0, 0, 0], ["Ag", "4e", 0, 0.43, 0.25]], "relaxed_in": "r²SCAN", "starting_structure": "a calculated one from the Alexandria database"}, "ground_state": {"method": "r²SCAN", "program": "dft", "energy_above_hull_meV_per_atom": 75, "magnetic_order": "ferromagnetic", "kind_of_order_is_decided_in_this_method": false}, "notes_on_the_results": {"notes": ["The calculation in r²SCAN gave no ordering temperature. The response couldn't be completed, as happens where a moment dies on the finer mesh or the state is unstable, so there are no values.", "The remaining notes are on the crystal's structure and ground state.", "The magnetic order is undecided, since no order with opposed spins was tried. DFT often gives a metal weak moments that the real one lacks, so this one's may not be real."]}, "run_times": {"this_calculation": ["r²SCAN single point (14 atoms, 30 k-points, spin-polarised, light settings): 14 s on 16 vCPUs (AMD EPYC).", "r²SCAN single point with exchange couplings, stopped by an error (14 atoms, 144 k-points, spin-polarised): 3.5 min on 16 vCPUs (AMD EPYC).", "Together these used 59 vCPU-minutes."]}}